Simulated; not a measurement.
{"formula": "Al", "space_group": "Fm-3m", "property": "sound speeds, the Debye temperature, and rough estimates of the thermal conductivity", "method": {"name": "Christoffel's equation for sound, starting from the crystal as relaxed in optB86b-vdW", "program": "VASP 6.6.1", "run_in": "optB86b-vdW", "by_quantity": ["Debye temperature, longitudinal speed of sound, transverse speed of sound: optB86b-vdW, from the elastic constants"], "in_general": "The elastic constants, from strained cells in the ground state's own method, give the speeds and the Debye temperature. Cahill's model gives the conductivity of a glass, and Slack's formula a rough one for the crystal, with no scattering calculated and the anharmonicity guessed from Poisson's ratio. In our test on 51 measured crystals, with r²SCAN's elastic constants, Slack's was typically off by a factor of 2.6, either way. The ground state's own program gives the stresses. Our own scripts fit the elastic constants to them, and apply the published formulas."}, "values": {"longitudinal_sound_speed_of_a_polycrystal_in_km/s": 6.54, "shear_sound_speed_of_a_polycrystal_in_km/s": 3.27, "Debye_mean_of_the_sound_speeds_in_km/s": 3.66, "highest_sound_speed_in_any_direction_in_km/s": 6.62, "lowest_sound_speed_in_any_direction_in_km/s": 3.1, "acoustic_impedance_of_a_polycrystal_in_MRayl": 17.9, "Debye_temperature_from_the_elastic_constants_in_K": 429, "least_lattice_thermal_conductivity_at_300_K_by_Cahill's_model_in_W/(m_K)": 0.97, "lattice_thermal_conductivity_at_300_K_by_Slack's_formula_in_W/(m_K)": null}, "structure": {"cell": {"a": 4.034}, "sites": [["Al", "4a", 0, 0, 0]], "relaxed_in": "optB86b-vdW", "starting_structure": "a measured one from the Crystallography Open Database"}, "notes_on_the_results": {"notes": ["Sound, from the elastic constants by VASP's optB86b-vdW: in a polycrystal 6.54 km/s lengthwise and 3.27 in shear, from a bulk modulus of 77.9 GPa, a shear modulus of 29.2 GPa and a density of 2.73 g/cm³. Its acoustic impedance is 17.9 MRayl.", "The three waves' speeds in km/s are 6.43, 3.39 and 3.39 along a. Over all directions they range from 3.10 to 6.62.", "Debye temperature: 429 K, from a mean speed of 3.66 km/s, which is over the single crystal's directions and weights the slowest waves most.", "Cahill's model gives 0.97 W/(m K) at 300 K for the conductivity that its lattice would have as a glass, which is roughly the least that it could have.", "In optB86b-vdW it is a metal, whose electrons carry and scatter heat, so Slack's estimate is left out."]}, "run_times": {"this_calculation": ["The learned potential PET-OMat, finite-difference Hessian to precondition DFT's relaxation, 2 runs (1 atom): 1 s each on 4 vCPUs (AMD EPYC).", "VASP, optB86b-vdW relaxation in a fixed cell for the elastic constants, 2 runs (1 atom, 29×29×29 k-mesh, 1 step): 39 to 46 s each on 16 vCPUs.", "Together these used 23 vCPU-minutes."]}}